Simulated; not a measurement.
{"formula": "K5AmO6", "space_group": "C2/m", "property": "orbital make-up of the electronic states", "method": {"name": "r²SCAN, with Löwdin's projections of the states", "program": "our DFT code", "known_error": "In our tests on 61 crystals, our DFT code and VASP agreed within 0.05 eV on a centre and 1 point on a share nine times in ten, but another choice of orbitals often changes a share by 10 to 60% of itself, and typically moves a centre by 0.1 eV, or by 0.3 for an early metal's d and 0.7 for a metal's p."}, "notes": ["Our DFT code projects the states on free atoms' orbitals, made orthogonal by Löwdin's method, and our own script averages over energy, so counts and shares are approximate.", "A shell's centre is the mean energy of the middle 80% of its filled states, over all its element's atoms, and its marks are the means around their 10% and 90% points. Its count includes its share of the bonds, so a formally empty shell has one too.", "What a shell has below the lowest energy that is counted, as in the 2s bands of N, O and F, is left out, so its count can be short.", "Energies are from the valence-band top, and states are counted down to −12 eV, or −17 for K 3p. A shell may have gaps between its marks, so its centre is a mean and needn't be a level. Weight in a distant band can pull a mark far out, and the centre too.", "In reality the 5f states of Am are much changed by spin–orbit coupling and by correlation, which are left out, so their figures are only a rough guide.", "The shares of the highest filled and the lowest empty state are means over any states that are degenerate with them. Those within 0.3 eV can differ, since a flatter band nearby can outweigh that state.", "The rest of the states lies in shells that aren't named, such as most elements' outer s, or in no orbital, as between the atoms. Most metals' empty p shells aren't projected on, so their neighbours' counts and shares take in part of that weight.", "The d shell of Am is wide enough to take in part of the neighbours' states, so its weight in the filled states can be too high.", "The remaining notes are on the crystal's structure and ground state.", "Nearly all the compounds of Am from which the hull is built are copies of like elements' compounds, so a missing competing phase is likelier than usual.", "A partly filled 5f shell has several states in r²SCAN, and a calculation can end in one that is up to 0.1 eV per atom above the lowest, with another gap and another ranking of the magnetic orders. In our tests against measurement, r²SCAN bound trivalent americium too weakly, by about 0.8 eV for each Am atom, and tetravalent by 0.4. So it can make americium divalent where it really isn't.", "r²SCAN puts the filled 5f levels of americium too high and the empty ones too low, so the real gap may be much wider than r²SCAN's, as it was by 1.5 to 2 eV in our tests of three dioxides.", "r²SCAN can choose the wrong magnetic order, or give one to a crystal that really has none."], "caution": "The crystal's structure or ground state is in some doubt; see the notes after the results.", "values": {"filled_shells": {"K 3p": {"electrons_per_atom": 5.9, "centre_eV": -13.0, "lower_mark_eV": -13.4, "upper_mark_eV": -12.5}, "Am 6d": {"electrons_per_atom": 1.6, "centre_eV": -3.27, "lower_mark_eV": -3.5, "upper_mark_eV": -3.0}, "Am 5f": {"electrons_per_atom": 5.7, "centre_eV": -2.31, "lower_mark_eV": -3.2, "upper_mark_eV": -0.7}, "O 2p": {"electrons_per_atom": 4.8, "centre_eV": -2.23, "lower_mark_eV": -3.4, "upper_mark_eV": -1.1}}, "shares_within_0.3_eV_of_the_valence_band_top_percent": {"Am 5f": 48, "O 2p": 48, "the rest": 4}, "shares_within_0.3_eV_of_the_conduction_band_bottom_percent": {"Am 5f": 63, "O 2p": 33, "the rest": 3}, "shares_of_the_highest_filled_state_percent": {"O 2p": 51, "Am 5f": 46, "the rest": 3}, "shares_of_the_lowest_empty_state_percent": {"Am 5f": 65, "O 2p": 31, "the rest": 4}, "other_spins_edge_below_the_valence_band_top_eV": 1.02, "other_spins_edge_above_the_conduction_band_bottom_eV": 0.93, "top_and_bottom_have_opposite_spins": false}, "structure": {"cell": {"a": 6.5, "b": 11.088, "c": 6.331, "beta": 110.68}, "sites": [["K", "2a", 0, 0, 0], ["K", "4g", 0, 0.3286, 0], ["K", "4h", 0, 0.1661, 0.5], ["Am", "2d", 0, 0.5, 0.5], ["O", "4i", 0.3155, 0, 0.6952], ["O", "8j", 0.1961, 0.3704, 0.7029]], "relaxed_in": "r²SCAN", "starting_structure": "a guess, made by putting other elements into another crystal's structure, with its cell estimated from like compounds, by learned potentials and a fit to DFT's volumes"}, "ground_state": {"method": "r²SCAN", "program": "our DFT code", "energy_above_hull_meV_per_atom": 0, "magnetic_order": "ferromagnetic", "kind_of_order_is_decided_in_this_method": false}, "notes_on_the_results": {"notes": ["The highest energy at which K 3p holds most of the states is −12.46 eV, and the next band begins 8.65 eV above that.", "The remaining notes are on the crystal's structure and ground state.", "The ground state's moments on americium are the spins alone, without the orbital moments that spin–orbit coupling brings. The real moments on americium, and their order, may be quite different, or they may vanish.", "The magnetic order is undecided, since the lowest states are too close to rank with confidence.", "The gap depends on the order: in r²SCAN and on the same k-points, another state, with opposed spins and no net moment, has a gap that is 0.06 eV wider.", "Spin–orbit coupling takes the ground state's largest spin moment from 2.45 to 0.23 μB."]}, "run_times": {"this_property": ["Our DFT code, r²SCAN single point with density of states (12 atoms, 180 k-points, 1,210-point k-mesh for the density of states, spin-polarised): 3.3 min on 16 vCPUs (Intel Xeon)."]}}